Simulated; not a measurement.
{"formula": "Na2ZnB6O11", "space_group": "C2/c", "property": "electric field gradients and quadrupole couplings", "method": {"name": "r²SCAN", "program": "dft", "known_error": "In our tests on 74 crystals, 83 quadrupole couplings of various elements lay typically 10% from the measured ones, and within 25% four times in five, though small ones can be far off."}, "notes": ["The gradients are for atoms at rest. Vzz is the tensor's principal value of largest size. A coupling is the size of eQVzz/h, for the isotope's tabulated quadrupole moment Q (Stone, IAEA, INDC(NDS)-0833, 2021). A site's number counts its element's sites in the structure's order.", "The remaining notes are on the crystal's structure and ground state.", "The gap in r²SCAN is typically 20 to 30% too narrow, by our tests."], "structure": {"cell": {"a": 10.679, "b": 7.397, "c": 11.443, "beta": 111.96}, "sites": [["Na", "8f", 0.1441, 0.0874, 0.0352], ["Zn", "4e", 0, 0.3663, 0.25], ["B", "8f", 0.0931, 0.2981, 0.5118], ["B", "8f", 0.1188, 0.2937, 0.7361], ["B", "8f", 0.2356, 0.476, 0.1517], ["O", "4e", 0, 0.6274, 0.25], ["O", "8f", 0.022, 0.2351, 0.3962], ["O", "8f", 0.084, 0.2078, 0.6131], ["O", "8f", 0.1772, 0.4493, 0.5315], ["O", "8f", 0.1863, 0.1711, 0.8413], ["O", "8f", 0.2095, 0.453, 0.7496]], "relaxed_in": "r²SCAN", "starting_structure": "a calculated one from the Materials Project"}, "values": {"sites": {"Na": {"Vzz_1e21_V_per_m2": 0.92, "asymmetry": 0.64, "isotope": "23Na", "quadrupole_coupling_size_MHz": 2.3, "highest_NQR_line_MHz": 1.23}, "Zn": {"Vzz_1e21_V_per_m2": 17.7, "asymmetry": 0.2, "isotope": "67Zn", "quadrupole_coupling_size_MHz": 52.1, "highest_NQR_line_MHz": 15.5}, "B1": {"Vzz_1e21_V_per_m2": 2.54, "asymmetry": 0.44, "Vzz_axis": "at 89° to its shortest bond (to O)", "isotope": "11B", "quadrupole_coupling_size_MHz": 2.49, "highest_NQR_line_MHz": 1.29}, "B2": {"Vzz_1e21_V_per_m2": 0.32, "asymmetry": 0.42, "Vzz_axis": "towards a neighbouring O", "isotope": "11B", "quadrupole_coupling_size_MHz": 0.315, "highest_NQR_line_MHz": 0.162}, "B3": {"Vzz_1e21_V_per_m2": 2.53, "asymmetry": 0.22, "Vzz_axis": "at 89° to its shortest bond (to O)", "isotope": "11B", "quadrupole_coupling_size_MHz": 2.48, "highest_NQR_line_MHz": 1.25}, "O1": {"Vzz_1e21_V_per_m2": -10.8, "asymmetry": 0.53, "isotope": "17O", "quadrupole_coupling_size_MHz": 6.71, "highest_NQR_line_MHz": 1.92}, "O2": {"Vzz_1e21_V_per_m2": 5.66, "asymmetry": 0.59, "isotope": "17O", "quadrupole_coupling_size_MHz": 3.51, "highest_NQR_line_MHz": 0.993}, "O3": {"Vzz_1e21_V_per_m2": 8.6, "asymmetry": 0.4, "isotope": "17O", "quadrupole_coupling_size_MHz": 5.33, "highest_NQR_line_MHz": 1.55}, "O4": {"Vzz_1e21_V_per_m2": 7.63, "asymmetry": 0.37, "isotope": "17O", "quadrupole_coupling_size_MHz": 4.72, "highest_NQR_line_MHz": 1.38}, "O5": {"Vzz_1e21_V_per_m2": 8.94, "asymmetry": 0.14, "isotope": "17O", "quadrupole_coupling_size_MHz": 5.53, "highest_NQR_line_MHz": 1.65}, "O6": {"Vzz_1e21_V_per_m2": 7.93, "asymmetry": 0.25, "isotope": "17O", "quadrupole_coupling_size_MHz": 4.91, "highest_NQR_line_MHz": 1.45}}}, "ground_state": {"method": "r²SCAN", "program": "dft", "energy_above_hull_meV_per_atom": 8, "magnetic_order": "none"}, "notes_on_the_results": {"notes": ["By Löwdin's projections, B1's p orbital along the axis of Vzz holds 0.55 electrons, and the two across it 0.62 each on average; B2's p orbital along the axis of Vzz holds 0.56 electrons, and the two across it 0.59 each on average; B3's p orbital along the axis of Vzz holds 0.53 electrons, and the two across it 0.62 each on average. These counts move charge from anions to cations, so they compare only between sites with like neighbours, and to about 0.03 electron. In our tests an imbalance of under 0.2 electron followed the gradient poorly.", "The remaining notes are on the crystal's structure and ground state.", "The crystal's relaxation began in space group Cc with 40 atoms in the primitive cell, and ended within 0.03 Å of the higher symmetry of space group C2/c."]}, "run_times": {"this_property": ["r²SCAN single point with electric field gradients (40 atoms, 96 k-points): 21 s on 16 vCPUs (AMD EPYC).", "r²SCAN single point (40 atoms, 96 k-points): 31 s on 16 vCPUs (AMD EPYC).", "Together these used 14 vCPU-minutes."]}}